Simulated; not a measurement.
{"material": "amorphous Ge₂₇Se₅₆Te₁₇", "family": "infrared chalcogenide glasses", "design": {"base": "Se", "second": "Ge", "second_percent": 27, "third": "Te", "third_percent": 17, "fourth": null, "fourth_percent": 0}, "nominal_atomic_percent": {"Ge": 27.0, "Se": 56.0, "Te": 17.0}, "method": "One cell of this glass, which learned potentials quenched from the melt and DFT then relaxed. One cell's values scatter about the glass's. The melts were cooled under a load, which was chosen to bring six trial glasses near their measured densities. So fast a quench leaves more disorder than a real glass has, and the composition may really crystallise or unmix. VASP then calculated the cells in r²SCAN+rVV10 at one k-point, without spin. A cell counts as relaxed if no force is over 0.15 eV/Å. A learned potential proposes how the ions follow a strain or a field, and directions in which it slides are pinned. That can leave one cell's modulus a fifth too high. The moduli are Voigt's averages, an upper bound. Neighbours are counted within 0.4 Å of the sum of their covalent radii but not across four-membered rings, and their means are over the atoms. The mean bond length averages each kind of bond's median. The formation energy is from the elements' crystals and molecules, whose runs had their own cutoff and k-meshes, with no correction. The electrons' responses are plain r²SCAN's. The spectrum is of independent electrons on a finer mesh, with the empty bands raised by HSE06's shift. Tauc's line is fitted where α is 100,000 to 400,000 per cm. The index is at 1550 nm, from that spectrum alone. The index leaves out the defects' absorption, below the Tauc gap or under 0.25 eV in r²SCAN. A nearly gapless cell's index can be a fifth from the others'.", "check_against_measurements": {"summary": "Against measurements on chalcogenide films and glasses, this method's mean error, and its root-mean-square error in a change, were: density 3% low and 4% (32 cases, and 1 with no value); Young's modulus 14% low and 20% (32 cases); index 7% high and 11% (18 cases); dielectric constant κ 4% high and 24% (8 cases, and 2 with no value); Tauc gap 22% low and 29% (27 cases). Over amorphous materials of all sorts, they were 1% high and 2% for 50 bond lengths, and 1% high and 13% for 53 coordination numbers. Between like materials the Tauc gap did no better than predicting no change. There were too few cases to judge dielectric constant κ. No formation energy or thermal conductivity was compared.", "properties": {"density": {"bar": "met", "least_change_taken_as_resolved": "10%"}, "Young's modulus": {"bar": "missed, with an error in a change of 20%, against a bar of 13% and 44% for predicting no change", "least_change_taken_as_resolved": "22%"}, "refractive index": {"bar": "missed, with an error in a change of 11%, against a bar of 3.5% and 22% for predicting no change", "least_change_taken_as_resolved": "13%"}, "mean bond length": {"bar": "missed, with an error in a change of 2.7% among films, against a bar of 2% and 22% for predicting no change", "least_change_taken_as_resolved": "4%"}, "mean coordination number": {"bar": "missed, with an error in a change of 13% (15% among films), against a bar of 10% and 69% for predicting no change", "least_change_taken_as_resolved": "17%"}}, "failed": {"Tauc gap, between like materials": "an error in a change of 29%, against a bar of 9% and 24% for predicting no change"}}, "atoms_in_the_cell": {"Ge": 27, "Se": 56, "Te": 17}, "density_g_per_cm3": 4.566, "youngs_modulus_gpa": 19.588, "mean_coordination": 2.54, "mean_bond_length_angstrom": 2.438, "formation_energy_ev_per_atom": -0.135, "static_dielectric_constant": 11.017, "refractive_index": 2.741, "tauc_gap_ev": 1.425, "bulk_modulus_gpa": 13.721, "shear_modulus_gpa": 7.76, "electronic_dielectric_constant": 7.73, "hse06_gap_between_levels_at_gamma_ev": 1.564, "failures": [], "structure_from_the_learned_potential": {"cubic_cell_side_angstrom": 14.668, "positions_angstrom": {"Ge": [[11.593, 8.177, 6.981], [5.345, 14.115, 11.284], [2.811, 7.353, 5.489], [1.869, 7.207, 13.503], [7.114, 13.743, 4.194], [6.322, 3.638, 14.34], [3.266, 3.966, 4.198], [11.985, 6.473, 10.257], [12.756, 4.38, 7.46], [5.518, 8.201, 7.731], [3.999, 4.763, 8.181], [4.247, 12.899, 3.18], [3.193, 1.371, 7.401], [9.971, 12.741, 0.645], [7.721, 5.069, 7.818], [11.942, 12.808, 9.914], [7.757, 12.21, 13.32], [7.504, 3.986, 10.728], [8.708, 6.069, 1.125], [1.779, 8.655, 2.15], [13.332, 14.093, 0.176], [9.19, 0.637, 10.32], [0.187, 2.65, 6.094], [10.034, 13.768, 7.044], [1.353, 12.313, 2.242], [0.166, 11.736, 10.195], [9.45, 6.175, 4.599]], "Se": [[5.933, 4.801, 12.308], [10.096, 1.193, 8.176], [2.953, 2.541, 9.377], [12.485, 2.695, 5.748], [9.108, 2.554, 11.741], [4.037, 6.157, 3.83], [7.112, 14.323, 9.689], [4.196, 9.24, 6.065], [7.976, 7.402, 13.937], [8.599, 10.793, 0.414], [0.396, 10.375, 1.239], [9.76, 8.377, 5.445], [12.755, 10.863, 10.968], [11.249, 6.053, 12.468], [4.617, 4.712, 0.943], [8.277, 6.067, 9.884], [13.092, 9.989, 6.502], [3.548, 13.475, 9.775], [2.009, 6.044, 7.228], [4.451, 1.421, 12.264], [4.214, 2.804, 2.327], [8.6, 0.534, 3.061], [13.17, 6.5, 6.455], [11.415, 4.329, 9.387], [10.986, 6.67, 1.42], [6.762, 3.052, 8.669], [4.374, 7.721, 9.765], [8.527, 3.738, 0.55], [11.229, 5.259, 3.341], [4.448, 3.106, 6.153], [4.995, 0.182, 4.36], [2.457, 11.833, 4.303], [10.33, 11.907, 8.441], [10.342, 13.665, 2.812], [10.784, 14.047, 11.592], [9.318, 4.402, 6.194], [14.35, 6.89, 10.173], [8.768, 11.409, 11.355], [1.101, 6.668, 1.026], [1.327, 0.593, 6.136], [0.971, 8.391, 4.363], [10.735, 8.21, 9.193], [12.077, 12.085, 14.465], [8.626, 14.272, 14.104], [4.411, 13.988, 7.601], [13.964, 13.702, 9.112], [11.982, 13.756, 5.672], [0.163, 3.592, 8.264], [6.172, 6.268, 6.495], [6.337, 11.788, 3.064], [0.883, 3.966, 4.231], [5.752, 1.32, 14.235], [7.928, 12.934, 6.263], [3.217, 13.273, 1.087], [7.562, 6.506, 3.162], [5.415, 12.438, 13.018]], "Te": [[7.499, 9.777, 8.229], [0.858, 2.949, 0.305], [11.729, 11.373, 4.823], [0.508, 14.52, 13.025], [13.129, 3.03, 1.596], [4.33, 8.984, 1.63], [10.313, 8.271, 13.382], [14.614, 8.443, 12.175], [3.856, 8.946, 13.598], [11.758, 1.495, 14.454], [1.626, 12.117, 12.364], [7.052, 9.511, 10.943], [2.503, 5.055, 12.152], [1.503, 10.403, 8.41], [0.018, 4.042, 12.567], [3.824, 10.295, 9.903], [14.253, 14.154, 2.624]]}}, "structure_relaxed_by_dft": {"cubic_cell_side_angstrom": 14.597, "positions_angstrom": {"Ge": [[11.483, 8.174, 6.99], [5.415, 13.988, 11.218], [2.784, 7.32, 5.493], [1.832, 7.112, 13.406], [7.007, 13.655, 4.059], [6.3, 3.62, 14.282], [3.263, 3.97, 4.172], [11.831, 6.434, 10.16], [12.629, 4.328, 7.451], [5.498, 8.154, 7.746], [3.977, 4.676, 8.153], [4.046, 12.86, 3.183], [3.18, 1.33, 7.309], [10.057, 12.863, 0.721], [7.676, 5.009, 7.77], [11.92, 12.699, 9.782], [7.788, 12.16, 13.372], [7.408, 3.899, 10.674], [8.688, 6.11, 1.106], [1.724, 8.597, 2.144], [13.315, 14.141, 0.029], [9.184, 0.61, 10.195], [0.172, 2.639, 6.052], [10.019, 13.67, 6.899], [1.143, 12.28, 2.23], [0.188, 11.576, 10.179], [9.427, 6.216, 4.57]], "Se": [[5.868, 4.759, 12.251], [10.001, 1.188, 8.011], [2.888, 2.521, 9.269], [12.405, 2.729, 5.647], [9.005, 2.468, 11.685], [4.002, 6.169, 3.8], [7.178, 14.059, 9.628], [4.148, 9.216, 6.101], [7.968, 7.462, 13.839], [8.683, 10.902, 0.644], [0.273, 10.277, 1.246], [9.75, 8.431, 5.375], [12.653, 10.753, 10.891], [11.188, 5.976, 12.396], [4.613, 4.73, 0.95], [8.14, 5.994, 9.864], [13.107, 9.965, 6.78], [3.592, 13.382, 9.724], [1.981, 5.982, 7.21], [4.528, 1.39, 12.165], [4.271, 2.799, 2.336], [8.379, 0.628, 2.936], [13.12, 6.503, 6.604], [11.278, 4.239, 9.368], [10.978, 6.663, 1.411], [6.721, 2.957, 8.592], [4.395, 7.609, 9.806], [8.522, 3.765, 0.519], [11.185, 5.232, 3.328], [4.457, 3.082, 6.103], [4.894, 0.175, 4.366], [2.227, 11.836, 4.312], [10.233, 11.837, 8.354], [10.373, 13.981, 2.828], [10.838, 14.025, 11.434], [9.277, 4.401, 6.127], [14.153, 7.104, 10.008], [8.84, 11.199, 11.48], [1.122, 6.574, 1.023], [1.326, 0.577, 6.02], [0.93, 8.333, 4.371], [10.478, 8.124, 9.144], [12.069, 12.124, 14.306], [8.689, 14.269, 13.988], [4.398, 13.873, 7.532], [13.987, 13.508, 8.991], [12.135, 13.753, 5.802], [0.105, 3.529, 8.256], [6.17, 6.262, 6.456], [6.115, 11.715, 2.982], [0.887, 3.94, 4.176], [5.704, 1.302, 14.208], [8.037, 12.695, 5.962], [3.002, 13.307, 1.107], [7.529, 6.511, 3.154], [5.44, 12.385, 13.028]], "Te": [[7.327, 9.894, 8.254], [0.871, 2.915, 0.368], [12.433, 11.433, 4.816], [0.764, 14.446, 13.008], [13.007, 3.016, 1.606], [4.274, 8.929, 1.642], [10.353, 8.204, 13.301], [14.401, 8.335, 12.22], [3.769, 8.932, 13.517], [11.761, 1.631, 14.194], [1.618, 11.947, 12.361], [7.089, 9.389, 10.984], [2.389, 4.963, 12.028], [1.539, 10.244, 8.401], [14.554, 3.851, 12.497], [3.795, 10.126, 10.003], [13.94, 14.13, 2.578]]}}, "run_times": ["melt and quench on a learned NEP in LAMMPS, and an anneal on PET-MAD-S 1.6, 6 runs (100 atoms): 883 to 1,049 s each on 4 vCPUs (AMD EPYC).", "r²SCAN+rVV10 relaxation in VASP, 6 runs (100 atoms): 536 to 1,686 s each on 16 vCPUs (AMD EPYC, Intel Xeon).", "r²SCAN response to a field in VASP, 4 runs (100 atoms): 1,197 to 3,983 s each on 16 vCPUs (AMD EPYC, Intel Xeon).", "r²SCAN+rVV10 force constants in VASP, 4 runs (100 atoms): 539 to 850 s each on 16 vCPUs (AMD EPYC, Intel Xeon).", "r²SCAN+rVV10 elastic constants in VASP, 6 runs (100 atoms): 771 to 2,058 s each on 16 vCPUs (AMD EPYC, Intel Xeon).", "HSE06 levels in VASP, 4 runs (100 atoms): 149 to 234 s each on 16 vCPUs (AMD EPYC, Intel Xeon).", "r²SCAN optical spectrum in VASP, 4 runs (100 atoms): 594 to 988 s each on 16 vCPUs (AMD EPYC, Intel Xeon)."]}